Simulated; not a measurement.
{"property": "XPS core-level shifts at a defect", "host": "wurtzite AlN", "formula": "AlN", "space_group": "P6_3mc", "defect": "Ge on a site of Al next to O on a site of N", "symbol": "Ge_Al–O_N(0)", "charge": 0, "series": ["Core-level shifts of Ge in wurtzite AlN", "Core-level shifts of O in wurtzite AlN", "Core-level shifts of the host's atoms around a guest on a site of Al next to O on a site of N in wurtzite AlN"], "method": "Every value is calculated by DFT, and not measured, in the plane-wave PAW program VASP 6.6.1. The cell has 160 sites, on a lattice from r²SCAN in our DFT code, with one mean-value k-point, a cutoff of 410 eV, a finer grid for the density than usual and the PAW files Al_GW, Ge_d_GW, N and O. The start is the lowest state of this charge in an earlier search of many sites, shapes and spins, in r²SCAN and HSE06. Its relaxation is in the meta-GGA r²SCAN, as a closed shell. That state's bonds, charges and core levels are used to choose at most three atoms, within 5.5 Å of the defect. On that structure, r²SCAN, the screened hybrid HSE06 and the GGA PBEsol give each one's binding energy as the difference of two total energies (ΔSCF), without and with a whole core hole. Its electron leaves the cell, the valence electrons relax, and the atoms and the other core electrons are held. The hole has no spin, and there is no spin–orbit coupling. Such an energy holds a constant of the PAW file, so only its shift is given, from a reference in the same supercell. Our own code aligns each cell with the perfect one by its far atoms' core levels, and takes out the potential of a charged defect's images, as Kumagai and Oba's point charges (Phys. Rev. B 89, 195205) in the crystal's calculated static permittivity. Bader charges are from critic2, with the smooth valence density summed in the whole density's basins, so they can differ from all-electron ones. The warm-ups start from neutral atoms' density, which in a charged cell draws a harmless warning from VASP's mixer (BRMIX).", "definitions": "A positive shift is to a higher binding energy. It's that between two peaks of one sample, with one Fermi level, in the limit of few defects. A defect that moves the Fermi level also moves all the peaks together, which isn't counted. A charged defect's own potential is counted, with no screening by free carriers or by a nearby defect of the other sign. The initial-state part is from the Kohn–Sham core level in the ground state, and the screening part is the rest, which is negative where the electrons screen the hole better than at the reference. The final state is the one that an SCF with a closed shell reached, and there are no satellites, widths or intensities. Few atoms lie beside a dilute defect, so a shift doesn't show that its peak could be seen. A small v is a vacancy.", "lab_check": "This method missed its lab check, whose mark was a mean miss of 25%. On 36 shifts of a host's atom with one or two known bonds changed, r²SCAN's mean miss was 0.63 eV, or 56% of the measured shifts' mean size (59% in HSE06 and 52% in PBEsol). Of the 34 that were measured at 0.3 eV or more, it gave 33 the right sign and 1 almost no shift, but it gave the smaller shift of Si–H in silicon the wrong sign. All are lines of O, C, Si, Ge or As, so no metal's line was checked, and none was measured at a lone defect in a bulk crystal. They are of the same bond at a surface, at an interface or in a film, where its strain, screening and charge differ. Our shift was too large in 13 of the 14 where our defect was charged (mostly O–H), and too small in 15 of the 22 where it was neutral. On 6 shifts between two forms of a guest, mostly in heavily doped or implanted samples, r²SCAN's mean miss was 2.55 eV (89%), with every sign right. Most of that miss is from two shifts in SiO₂ between forms of opposite charge, which it made about 2.5 times too large.", "known_error": "In our tests in r²SCAN, a cell about twice as large moved 35 shifts at 16 charged defects by a mean 0.02 eV (1.5% of their mean size) and at most 0.08, and 12 shifts at 6 neutral ones by a mean 0.04 eV (6%) and at most 0.15, at a deep defect in silicon. A cutoff of 600 eV with harder PAW files for the light elements moved 20 shifts by a mean 0.01 eV (0.7%). Like atoms' core levels in the perfect cells differ by up to 0.04 eV, and mostly by under 0.01, so a shift of under 0.1 eV means little. Searching 61 defects again, with three times the random moves, found a lower state at 7 of their 183 stable charges (4%).", "notes": ["In our tests on a few gas molecules, the frozen core of this PAW file for Al put two Al 2p shifts a mean 0.15 eV (12%) off all-electron ΔSCF's in PySCF."], "lines": [{"line": "Ge 2p", "atom": "Ge1", "which": "the defect's own Ge", "neighbours_in_r²SCAN": "3 N at 1.99 Å", "Bader_charge_in_r²SCAN_e": 1.01, "against": "the line of Ge_Al(+1) in the same crystal", "shift_eV": {"r²SCAN": -2.11, "HSE06": -2.1, "PBEsol": -1.98}, "agreement_between_methods": "The three methods agree on the sign. They span 0.13 eV, or 6% of their mean size.", "parts_in_r²SCAN_eV": {"initial_state": -1.9, "screening": -0.21}, "alignment_and_images_included_in_r²SCAN_eV": -0.41, "reference_sites_in_r²SCAN": [{"neighbours": "4 N at 1.87 to 1.88 Å", "Bader_charge_e": 2.03}]}, {"line": "O 1s", "atom": "O2", "which": "the defect's own O", "neighbours_in_r²SCAN": "3 Al at 1.79 to 1.81 Å", "Bader_charge_in_r²SCAN_e": -1.73, "against": "the line of O_N(+1) in the same crystal", "shift_eV": {"r²SCAN": -2.57, "HSE06": -2.56, "PBEsol": -2.39}, "agreement_between_methods": "The three methods agree on the sign. They span 0.18 eV, or 7% of their mean size.", "parts_in_r²SCAN_eV": {"initial_state": -2.68, "screening": 0.11}, "alignment_and_images_included_in_r²SCAN_eV": -0.42, "reference_sites_in_r²SCAN": [{"neighbours": "4 Al at 1.95 to 1.98 Å", "Bader_charge_e": -1.74}]}, {"line": "Al 2p", "atom": "Al5", "which": "the Al whose bonds the defect changes most, or one of several such, which is on or near a site of its own, 1.8 Å from the nearest part of the defect", "neighbours_in_r²SCAN": "1 O at 1.81 Å and 3 N at 1.89 to 1.90 Å", "Bader_charge_in_r²SCAN_e": 2.42, "against": "the line of Al in the perfect crystal", "shift_eV": {"r²SCAN": 0.31, "HSE06": 0.32, "PBEsol": 0.3}, "agreement_between_methods": "The three methods agree on the sign. They span 0.02 eV, or 6% of their mean size.", "parts_in_r²SCAN_eV": {"initial_state": 0.29, "screening": 0.02}, "alignment_and_images_included_in_r²SCAN_eV": 0.0, "reference_sites_in_r²SCAN": [{"neighbours": "4 N at 1.89 to 1.90 Å", "Bader_charge_e": 2.41}]}], "structure_in_r²SCAN": {"shape": "One Ge lies on a 4-fold site of Al, with 3 N at 1.99 Å. One O lies 0.83 Å from a 4-fold site of N, with 3 Al at 1.79 to 1.81 Å. Those two atoms are 2.67 Å apart.", "largest_force_eV_per_Å": 0.03, "triplet_above_the_closed_shell_at_this_structure_and_k_point_eV": 2.74, "nearest_and_most_shifted_atoms": {"columns": "atom, x, y and z (Å from the defect's middle), Bader charge (e), and initial-state shift (eV; Al 2p, Ge 2p, N 1s and O 1s) from its own site in the perfect crystal, or for one of the defect's own atoms from its reference", "rows": ["Ge1 -1.058 0.629 0.513 +1.01 -1.90", "O2 1.058 -0.629 -0.513 -1.73 -2.68", "Al3 0.512 -0.303 -2.181 +2.43 +0.15", "Al4 0.495 -2.090 0.390 +2.42 +0.27", "Al5 2.028 0.606 0.391 +2.42 +0.29", "N6 -1.230 0.707 2.490 -2.21 +0.12", "N7 -1.194 2.504 -0.145 -2.19 +0.28", "N8 -2.736 -0.222 -0.143 -2.19 +0.31", "N9 3.618 -0.249 -0.153 -2.40 -0.26", "N10 2.031 -3.029 -0.152 -2.40 -0.26", "N11 0.425 -2.095 -2.709 -2.41 -0.13", "N12 2.020 0.669 -2.707 -2.41 -0.13", "Al13 0.382 -0.227 2.912 +2.41 +0.14", "Al14 1.985 -2.954 -2.052 +2.41 -0.01", "Al15 3.548 -0.246 -2.052 +2.41 -0.01", "Al16 3.551 -2.054 0.419 +2.41 -0.02", "N17 -1.085 0.626 -2.616 -2.41 +0.24", "Al18 5.115 0.657 0.442 +2.41 -0.23"]}, "references": {"Ge_Al(+1)": "One Ge lies on a 4-fold site of Al, with 4 N at 1.87 to 1.88 Å.", "O_N(+1)": "One O lies on a 4-fold site of N, with 4 Al at 1.95 to 1.98 Å."}, "primitive_cell_Å": ["3.1071 0.0000 0.0000", "-1.5536 2.6908 0.0000", "0.0000 0.0000 4.9789"], "supercell_matrix": [[-4, 0, 0], [1, -2, 2], [2, 5, 0]], "nearest_image_Å": 12.4}, "run_times": ["r²SCAN relaxation in VASP, with core levels and a triplet's single point, 3 runs (160 atoms): 287 to 582 s each on 16 vCPUs (AMD EPYC, Intel Xeon).", "r²SCAN relaxation of the perfect cell in VASP, with core levels (160 atoms): 212 s on 16 vCPUs (AMD EPYC).", "r²SCAN single point in VASP, and its Bader charges in critic2, 4 runs (160 atoms): 374 to 644 s each on 16 vCPUs (AMD EPYC, Intel Xeon).", "r²SCAN single points without a core hole and with each, in VASP, from a semilocal warm-up, 5 runs (160 atoms): 282 to 725 s each on 16 vCPUs (AMD EPYC, Intel Xeon).", "HSE06 single point without a core hole, in VASP, from a semilocal warm-up, 4 runs (160 atoms): 599 to 840 s each on 16 vCPUs (AMD EPYC, Intel Xeon).", "HSE06 single point with a core hole, in VASP, from a semilocal warm-up, 7 runs (160 atoms): 332 to 786 s each on 16 vCPUs (AMD EPYC, Intel Xeon).", "PBEsol single points without a core hole and with each, in VASP, from a semilocal warm-up, 5 runs (160 atoms): 110 to 339 s each on 16 vCPUs (AMD EPYC, Intel Xeon).", "PBEsol single point without a core hole, in VASP, from a semilocal warm-up (160 atoms): 184 s on 16 vCPUs (AMD EPYC)."]}